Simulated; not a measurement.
{"formula": "Ba3PuSb2O9", "space_group": "P-3m1", "property": "band gap", "method": {"name": "HSE06, without phonons or spin–orbit coupling", "program": "dft", "known_error": "In our tests HSE06 left no gap in two magnets that are measured to have one of about 1 eV or more."}, "notes": ["The calculation keeps the crystal's symmetry, so it could miss a gap that needs orbitals or charges to order, or atoms to pair.", "The remaining notes are on the crystal's structure and ground state.", "A partly filled 5f shell has several states in r²SCAN, and a calculation can end in one that is up to 0.1 eV per atom above the lowest, with another gap and another ranking of the magnetic orders.", "r²SCAN can give a metal moments that are too large, or that the real one lacks, and can choose the wrong order."], "caution": "The crystal's structure or ground state is in some doubt; see the notes after the results.", "structure": {"cell": {"a": 6.064, "c": 7.402}, "sites": [["Ba", "1a", 0, 0, 0], ["Ba", "2d", "1/3", "2/3", 0.3225], ["Pu", "1b", 0, 0, 0.5], ["Sb", "2d", "1/3", "2/3", 0.8345], ["O", "3e", 0.5, 0, 0], ["O", "6i", 0.1744, 0.8256, 0.6748]], "relaxed_in": "r²SCAN", "starting_structure": "a calculated one from the Alexandria database"}, "values": {"band_gap_eV": 0.0}, "ground_state": {"method": "r²SCAN", "program": "dft", "energy_above_hull_meV_per_atom": 72, "band_gap_eV": 0.0, "band_gap_with_spin_orbit_eV": 0.0, "magnetic_order": "antiferromagnetic"}, "notes_on_the_results": {"notes": ["The valence and conduction bands overlap, by at least 0.43 eV.", "The remaining notes are on the crystal's structure and ground state.", "The ground state's moments on plutonium are the spins alone, without the orbital moments that spin–orbit coupling brings. The real moments on plutonium, and their order, may be quite different, or they may vanish.", "In its magnetic order, a distortion strains the crystal by up to 0.3%, which is averaged out in the structure that is given.", "r²SCAN puts the filled 5f levels of plutonium too high and the empty ones too low, which can close a gap. Such salts are usually insulators, so the real crystal may well have a gap."]}, "run_times": {"this_property": ["HSE06 single point with band energies, 2 runs (30 atoms, 48 k-points, bands at 10 k-points, spin-polarised): 39 min to 2.2 h each on 32 vCPUs (Intel Xeon).", "PBEsol+U single point, 3 runs (30 atoms, 8 k-points, spin-polarised): 90 s to 4.7 min each on 4 vCPUs (Intel Xeon), summing to 9.2 min.", "PBEsol+U search for the lowest filling of the orbitals (30 atoms, 8 k-points, spin-polarised, light settings): 16 min on 4 vCPUs (Intel Xeon).", "Together these used 93 vCPU-hours."]}}